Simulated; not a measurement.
{"formula": "PrMnGeO5", "space_group": "P-1", "property": "phonon spectrum", "method": {"name": "harmonic phonons by finite displacements in r²SCAN+U", "program": "Our DFT code for the forces and phonopy 4.13 for the interpolation, with our own scripts for the force constants and sums", "known_error": "In our tests of r²SCAN on magnetic insulators, mostly with a U, the highest optical frequency at Γ, without any longitudinal shift, was typically 1% from the measured one and at worst 35% (17 crystals), and the entropy, which lacks the spins' part, up to 22% too low (4)."}, "notes": ["The force constants are from frozen waves at 8 distinct wavevectors, on a superlattice that is at least 11 Å across.", "The LO–TO splitting is from Born charges and ε∞ found by perturbation theory in our DFT code with PBEsol+U, on the crystal as relaxed in PBEsol+U, with a U of 3.9 eV on Mn, so the longitudinal modes and the highest frequency are less sure than the rest.", "The optical frequencies at Γ are without the shift of the longitudinal modes.", "The sums over the modes are given whether or not the crystal survives to each temperature, and leave out anharmonicity, thermal expansion and the spins' part.", "The sums also lack the part of the 4f electrons that are held in the core.", "An instability between the calculated wavevectors could be missed, as could a weak one to a uniform strain.", "The Debye temperature is that of a Debye spectrum with the same mean frequency, and can lie far from the usual one, which rests on the sound waves.", "The dispersion's lines are in the reciprocal axes of the conventional cell, and run from Γ up to the wave that doubles the primitive cell. A point with * is interpolated, which is least sure for the lowest branches, and can make a real mode imaginary. At ζ = 0 the longitudinal modes have their shift for that direction.", "Wavevectors q are in the reciprocal axes of the conventional cell.", "Our tests of these vibrations against measurement had no crystal with a partly filled 4f shell in the core.", "The remaining notes are on the crystal's structure and ground state.", "Pr is calculated as trivalent, with its 4f electrons held in the core, so their moment and levels are left out. Its PAW file is pslibrary's, regenerated with an added f projector that was set by agreement with VASP.", "Pr's filled 4f level can really lie above the anions' bands, and narrow the gap greatly.", "In our tests on oxides, the gap in r²SCAN with a U missed measured ones by 0.5 eV on average, and was about as often too wide as too narrow.", "r²SCAN+U can choose the wrong magnetic order, or give one to a crystal that really has none."], "structure": {"cell": {"a": 5.68, "b": 5.749, "c": 6.968, "alpha": 106.29, "beta": 99.29, "gamma": 107.34}, "sites": [["Pr", "2i", 0.3498, 0.6898, 0.2202], ["Mn", "1a", 0, 0, 0], ["Mn", "1b", 0, 0, 0.5], ["Ge", "2i", 0.3033, 0.662, 0.7333], ["O", "2i", 0.0632, 0.6709, 0.8655], ["O", "2i", 0.0624, 0.9151, 0.238], ["O", "2i", 0.2675, 0.3497, 0.577], ["O", "2i", 0.3241, 0.8662, 0.5891], ["O", "2i", 0.4234, 0.258, 0.0621]], "relaxed_in": "r²SCAN+U (U = 1.7 eV on Mn)", "starting_structure": "a calculated one from the Materials Project"}, "values": {"has_imaginary_modes": false, "highest_frequency_cm-1": 831, "optical_frequencies_at_gamma_cm-1": [85, 113, 113, 123, 147, 149, 158, 167, 193, 204, 209, 221, 234, 235, 241, 250, 251, 272, 275, 296, 301, 312, 335, 354, 359, 368, 375, 401, 428, 430, 432, 441, 446, 500, 555, 619, 654, 666, 671, 730, 736, 742, 762, 779, 797], "highest_longitudinal_frequency_at_gamma_cm-1": 804, "frequencies_at_zone_boundary_cm-1": {"q = (0, 0, 1/2)": [64, 76, 78, 79, 120, 120, 145, 149, 168, 169, 176, 183, 198, 204, 216, 226, 243, 246, 251, 263, 274, 286, 296, 306, 308, 330, 338, 353, 376, 385, 409, 421, 429, 441, 445, 451, 524, 525, 656, 661, 674, 695, 735, 743, 761, 772, 797, 806], "q = (1/2, 1/2, 0)": [72, 74, 97, 99, 107, 123, 129, 137, 161, 168, 175, 193, 200, 208, 219, 233, 242, 249, 250, 268, 280, 281, 298, 312, 323, 345, 358, 359, 365, 391, 394, 422, 423, 439, 454, 458, 513, 574, 619, 652, 688, 696, 726, 745, 769, 778, 781, 795], "q = (0, 1/2, 0)": [72, 81, 96, 100, 111, 130, 132, 140, 156, 161, 164, 176, 210, 213, 215, 218, 220, 243, 259, 262, 280, 280, 309, 311, 318, 336, 345, 357, 371, 378, 393, 408, 431, 453, 470, 473, 493, 579, 618, 660, 674, 682, 733, 751, 754, 773, 778, 820], "q = (1/2, 0, 0)": [76, 82, 92, 93, 116, 117, 133, 136, 157, 165, 168, 181, 189, 195, 211, 231, 240, 246, 246, 257, 278, 289, 304, 306, 334, 341, 353, 363, 374, 387, 394, 408, 409, 450, 475, 476, 501, 567, 622, 656, 685, 723, 727, 734, 759, 761, 788, 788], "q = (1/2, 1/2, 1/2)": [77, 93, 102, 111, 113, 120, 144, 145, 161, 176, 182, 192, 200, 202, 228, 228, 244, 247, 263, 266, 291, 295, 297, 303, 324, 340, 352, 357, 362, 386, 397, 408, 417, 428, 441, 455, 526, 537, 651, 659, 690, 700, 725, 754, 768, 772, 790, 798], "q = (0, 1/2, 1/2)": [80, 92, 96, 107, 120, 129, 140, 147, 150, 170, 186, 191, 193, 211, 213, 222, 240, 241, 254, 269, 279, 282, 304, 309, 326, 345, 346, 352, 365, 374, 394, 402, 403, 446, 449, 467, 528, 531, 662, 662, 672, 675, 741, 752, 758, 773, 777, 831], "q = (1/2, 0, 1/2)": [88, 92, 100, 104, 124, 126, 138, 141, 165, 169, 178, 186, 190, 198, 222, 229, 231, 239, 255, 269, 276, 293, 299, 310, 317, 332, 354, 357, 367, 376, 377, 412, 415, 428, 459, 480, 525, 530, 648, 666, 701, 703, 728, 744, 752, 779, 789, 795]}, "dispersion_cm-1": {"(ζ, 0, 0)": {"ζ = 0": [0, 0, 0, 85, 113, 113, 123, 147, 150, 158, 176, 193, 204, 220, 221, 234, 235, 247, 251, 262, 275, 278, 296, 301, 315, 354, 359, 361, 375, 383, 401, 428, 430, 441, 444, 486, 500, 564, 621, 654, 666, 720, 733, 741, 742, 762, 785, 797], "ζ = 1/4*": [48, 52, 80, 86, 109, 122, 124, 137, 155, 162, 175, 183, 195, 209, 220, 231, 241, 245, 254, 258, 270, 276, 299, 314, 320, 350, 357, 364, 370, 387, 404, 407, 419, 448, 462, 479, 503, 566, 622, 655, 675, 721, 731, 735, 753, 763, 785, 794], "ζ = 1/2": [76, 82, 92, 93, 116, 117, 133, 136, 157, 165, 168, 181, 189, 195, 211, 231, 240, 246, 246, 257, 278, 289, 304, 306, 334, 341, 353, 363, 374, 387, 394, 408, 409, 450, 475, 476, 501, 567, 622, 656, 685, 723, 727, 734, 759, 761, 788, 788]}, "(0, ζ, 0)": {"ζ = 0": [0, 0, 0, 85, 113, 114, 123, 147, 150, 167, 170, 193, 204, 210, 223, 235, 238, 242, 251, 251, 273, 275, 296, 301, 335, 344, 354, 359, 375, 391, 401, 428, 430, 433, 441, 495, 500, 565, 619, 654, 666, 676, 733, 742, 762, 770, 797, 803], "ζ = 1/4*": [47, 50, 78, 96, 110, 120, 128, 145, 152, 161, 171, 182, 205, 214, 217, 227, 235, 245, 255, 262, 265, 276, 303, 305, 331, 337, 351, 365, 368, 385, 396, 413, 427, 441, 458, 484, 501, 572, 618, 657, 670, 677, 735, 747, 758, 769, 788, 814], "ζ = 1/2": [72, 81, 96, 100, 111, 130, 132, 140, 156, 161, 164, 176, 210, 213, 215, 218, 220, 243, 259, 262, 280, 280, 309, 311, 318, 336, 345, 357, 371, 378, 393, 408, 431, 453, 470, 473, 493, 579, 618, 660, 674, 682, 733, 751, 754, 773, 778, 820]}, "(0, 0, ζ)": {"ζ = 0": [0, 0, 0, 85, 113, 119, 123, 147, 153, 158, 167, 193, 204, 209, 221, 235, 240, 241, 251, 252, 274, 275, 296, 301, 316, 339, 354, 359, 374, 401, 407, 428, 431, 441, 442, 449, 500, 556, 654, 660, 666, 699, 734, 742, 762, 762, 795, 797], "ζ = 1/4*": [38, 43, 73, 93, 106, 120, 135, 141, 161, 165, 169, 189, 201, 209, 222, 232, 237, 240, 249, 262, 271, 279, 296, 306, 320, 327, 350, 362, 365, 398, 407, 420, 430, 440, 447, 450, 508, 545, 656, 660, 669, 697, 734, 742, 761, 768, 795, 802], "ζ = 1/2": [64, 76, 78, 79, 120, 120, 145, 149, 168, 169, 176, 183, 198, 204, 216, 226, 243, 246, 251, 263, 274, 286, 296, 306, 308, 330, 338, 353, 376, 385, 409, 421, 429, 441, 445, 451, 524, 525, 656, 661, 674, 695, 735, 743, 761, 772, 797, 806]}}, "density_of_states": {"bin_width_cm-1": 50, "percent_of_modes": [0, 6, 10, 10, 11, 10, 8, 9, 7, 4, 3, 1, 2, 6, 4, 8, 1]}, "mean_frequency_cm-1": 367, "mean_frequency_by_element_cm-1": {"Pr": 137, "Mn": 275, "Ge": 301, "O": 444}, "debye_temperature_of_the_mean_frequency_K": 704, "widest_gap_cm-1": 35, "branch_groups": [{"branches": 38, "range_cm-1": [0, 583], "kinetic_energy_percent": {"O": 56, "Pr": 16, "Mn": 15, "Ge": 13}}, {"branches": 10, "range_cm-1": [618, 831], "kinetic_energy_percent": {"O": 88}}], "zero_point_energy_meV_per_atom": 68.2, "vibrational_free_energy_meV_per_atom": {"50 K": 68, "100 K": 67, "200 K": 58, "298 K": 41, "600 K": -44, "1000 K": -213}, "vibrational_entropy_J_per_K_mol_atoms": {"50 K": 1.1, "100 K": 4.6, "200 K": 12.5, "298 K": 19.3, "600 K": 34.1, "1000 K": 46.2}, "isochoric_heat_capacity_J_per_K_mol_atoms": {"50 K": 2.7, "100 K": 7.9, "200 K": 15.0, "298 K": 18.9, "600 K": 23.0, "1000 K": 24.2}, "isochoric_specific_heat_at_298_K_J_per_g_K": 0.433, "mean_on_site_force_constant_N_per_m": {"Pr": 199, "Mn": 308, "Ge": 580, "O": 227}, "rms_displacement_along_one_axis_at_298_K_Å": {"Pr": 0.07, "Mn": 0.067, "Ge": 0.064, "O": 0.083}, "rms_displacement_along_one_axis_at_0_K_Å": {"Pr": 0.033, "Mn": 0.038, "Ge": 0.035, "O": 0.056}, "rms_displacement_by_axis_at_298_K_Å": {"Pr": {"a": 0.065, "b": 0.073, "c": 0.074}, "Mn": {"a": 0.073, "b": 0.065, "c": 0.059}, "Ge": {"a": 0.066, "b": 0.062, "c": 0.061}, "O": {"a": 0.084, "b": 0.082, "c": 0.081}}}, "ground_state": {"method": "r²SCAN+U", "program": "our DFT code", "energy_above_hull_meV_per_atom": 0, "magnetic_order_without_4f_moments": "antiferromagnetic"}, "notes_on_the_results": {"notes": ["The zone's boundary is listed only where a wave doubles the cell. The softest mode there has 64% of its kinetic energy on Pr, 17% on O and 11% on Ge, and moves the atoms mostly along b. Pr moves furthest.", "The forces are those of its calculated antiferromagnetic order at 0 K."]}, "run_times": {"this_property": ["Our DFT code, r²SCAN+U single point, 232 runs (spin-polarised): from 44 s (32 atoms, 72 k-points) to 3.0 min (64 atoms, 36 k-points) on 16 vCPUs (AMD EPYC), summing to 7.1 h.", "Our DFT code, PBEsol+U single point, 3 runs (32 atoms, spin-polarised): from 16 s (24 k-points) to 72 s (120 k-points) on 16 vCPUs (AMD EPYC), summing to 1.8 min.", "Our DFT code, PBEsol+U search for the lowest filling of the orbitals (32 atoms, 8 k-points, spin-polarised, light settings): 22 s on 4 vCPUs (AMD EPYC).", "Our DFT code, PBEsol+U relaxation (32 atoms, 24 k-points, spin-polarised, 8 steps): 85 s on 16 vCPUs (AMD EPYC).", "Our DFT code, PBEsol+U single point with band energies, 2 runs (32 atoms, 120 k-points, spin-polarised): 77 s (bands at 28 k-points) and 1.9 min (bands at 104 k-points) on 16 vCPUs (AMD EPYC).", "Our DFT code, PBEsol+U DFPT permittivity and Born charges with their ground state (32 atoms, 72 k-points, 96-point k-mesh for the field's response in a reduced basis, spin-polarised): 12 min on 32 vCPUs (AMD EPYC).", "phonopy, phonon spectrum and thermal properties from given force constants (16 atoms): 6 s on 4 vCPUs (AMD EPYC).", "phonopy, phonon density of states from given force constants (16 atoms): 4 s on 4 vCPUs (AMD EPYC).", "phonopy, phonon dispersion from given force constants (16 atoms): 1 s on 4 vCPUs (AMD EPYC).", "Together these used 122 vCPU-hours."]}}